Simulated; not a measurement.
{"film": "amorphous In–Ga–Sn–Zn oxide (In:Ga:Sn:Zn = 2:1:1:2)", "defect": "one H in an oxygen vacancy", "series": "Single H atoms in oxygen vacancies in amorphous In–Ga–Sn–Zn oxide (In:Ga:Sn:Zn = 2:1:1:2), from site to site", "method": "Plane-wave PAW DFT in our DFT code, at the one k-point (¼, ¼, ¼) and at the film's own fixed lattice. r²SCAN found the structures, with the middle of a smooth cutoff at 330 eV in the searches and then at 540 eV. HSE06, DD-PBE0 and HISS are single points at those structures, at 510 eV. DD-PBE0 has 1/ε∞ = 0.259 of exact exchange, by the film's calculated ε∞, and HISS is a double range-separated hybrid. An even number of electrons was relaxed without spin, and then tested for a lower magnetic state in r²SCAN, but in the hybrids only at saddles with a narrow gap. \"HSE06, relaxed\" is no single point, but has each structure converged again in HSE06. At each charge DFT relaxed starting structures about the site, and for a full shell that stayed there a learned potential proposed more. The lowest form at the site was taken, which needn't be the lowest in the cell. Where hops were searched, it then settled, step by step, into any lower minimum that it reaches with its electrons kept, either over less than 0.2 eV or, if that minimum is no hop away, by a way no higher than its lowest hop. Values are for the settled form unless they say otherwise. Only forms with the H on metal were searched, and a hydroxyl beside trapped electrons may lie lower, as one did by 1.1 eV in r²SCAN in a cell of amorphous SnO₂. Further electrons count as the defect's if a metal within 4.2 Å of the H has a good share of them, so their trap may be a new bond beside it. Some starts at −1 moved metals, an O or the H by 1 to 3 Å to make room for one, and how fast such a form arises is unknown. The learned potential followed up only the first round of those starts, and only where that gave a new or lower form. A formation energy has the Fermi level at the conduction edge, counts O from ½O₂ and H from ½H₂ at rest, and has Kumagai and Oba's correction for a charge's images. A level (q/q′) is the Fermi level at which those charges tie. Levels are counted from the same method's conduction edge in the perfect cell, with its atoms at rest, so a negative one is in the gap and a positive one in the band. That edge is at Γ, from a 2×2×2 mesh. Electrons that spread over more than a quarter of the atoms are the band's, and give no value. Atoms' shares and charges, lengths and harmonic wavenumbers are r²SCAN's. A free energy adds the ideal gas and three modes for each atom that comes or goes, and no other change in the film's vibrations or edges. To see whether the glass itself had relaxed, each full shell's form was undone, with any missing O put back in the best of up to 25 holes. A form one hop away wasn't, and may include such a gain. It's the end of one of the lowest few hops, and others may end lower. A metal counts as bonded to O and to H within 2.65 and 2.45 Å for In, 2.35 and 2.2 Å for Ga, 2.6 and 2.35 Å for Sn and 2.5 and 2.25 Å for Zn. A bond to O is broken or made if it passes that by 0.15 Å on both sides. Coordinates are in Å from the O, the vacant site, the H or the middle of two H.", "film's_making": "The film is modelled by 6 cubic and periodic cells of 145 atoms, with no surface and no hydrogen of their own. They're fully oxidised (In at +3, Ga at +3, Sn at +4, Zn at +2), so no cation dopes them, and they have no carriers. A learned potential cooled each from a melt, at 30 K/ps from 1,900 to 700 K, at no pressure. Its cations began mixed at random, and cells so small can't show whether they would separate. 1 more of this film's cells was dropped for beginning to crystallise. r²SCAN relaxed the cells to zero pressure, though a cube keeps a shear stress, mostly of 1 to 2 GPa, and aged them: it put a vacancy (neutral, and +2) or a proton at each O, or a hydride beside each metal atom, relaxed, undid that and relaxed again, and kept forms that were over 0.04 eV lower with no O–O or metal–metal bond. A wider search can still find lower ones. A sputtered or ALD film isn't made so, and its structure may differ.", "known_errors": "A random sample of defects was repeated, across some tens of amorphous oxides of In or Sn with various other cations. At the same structures, 34 r²SCAN levels differed in VASP by 0.03 eV, and 70 formation energies by 0.05 (root mean squares; 2 and 4% of the gap). From each method's conduction edge, 136 levels lay on average 0.53 eV higher in r²SCAN than in the RPA with G₀W₀'s edge, and 0.38 higher in HSE06 (20 and 14% of G₀W₀'s gap). DD-PBE0's and HISS's differed from the RPA's by 2 and 4% of it (root mean squares), though their gaps are 19 and 23% wider. None of those was a one-electron level, or that of a hydroxyl's own search. The following tests are of the same methods in amorphous In–Ga–Zn oxides, and not in this film. At 34 sites r²SCAN's search was repeated with twice the effort and another seed. Of their 60 forms, 49 kept their energy within 0.05 eV. Seven came out lower, by up to 0.4 eV (about 30% of r²SCAN's gap), and four higher, by up to 0.75. Forms in five compositions were relaxed again in cells eight times as large, in r²SCAN at the lower cutoff and with no new search. Some bare vacancies then gave their electrons to the band, and fell by 0.4 to 1.5 eV (30% of r²SCAN's gap or more), so the small cell can hold forms that a film wouldn't. They were all three neutral ones whose filled level lay within 0.3 eV of the conduction edge, three of 13 from there to 0.7, and seven of nine at +1 within 0.6, but none of 13 deeper forms. With electrons kept at the defect, 39 levels moved by 0.05 eV (root mean square; 4% of that gap), and 81 formation energies by 0.06, but 20 others, in which more than five atoms move over 0.5 Å, by 0.18 (15%). Those tests were made before starts that rearrange the film were added at −1. With about twice the starts, that form's energy then stayed within 0.05 eV at 11 of 16 sites, fell at two, by up to 0.7 eV (about half of r²SCAN's gap), and rose at three, by up to 0.5. In cells eight times as large, 20 forms with two electrons trapped beside one H were relaxed again too. Five of the nine whose filled level lay over r²SCAN's conduction edge or within 0.3 eV of it gave them to the band, but none of 11 deeper ones. With their electrons kept, their levels moved by 0.05 eV (root mean square; 3% of r²SCAN's gap).", "lab_check": "Nothing that this method gives for defects in this film has been checked against measurements. Against six measured amorphous oxides with Sn or Mg, HSE06's gaps were on average 31% too narrow, and HISS's and DD-PBE0's 12 and 15% off (root mean squares). What follows is of the same method in oxides of In, Ga and Zn alone. We found no measured thermodynamic level or formation energy of this defect in an amorphous film, so those and their trends with composition are unchecked. In crystalline ZnO, r²SCAN makes H on an O site a shallow donor, as is observed. Five of hydrogen's harmonic wavenumbers in crystalline ZnO and In₂O₃ were 5.3% from measured ones in r²SCAN (root mean square, with the stretches' anharmonicity taken out), which just misses our bar of 5%. This defect's two were 8% low and 5% high. HSE06's gap of amorphous InGaZnO₄ is 21% under measured ones, and DD-PBE0's and HISS's are 8 to 9% over.", "cell": {"atoms": "In20 Ga10 Sn10 Zn20 O85", "side_Å": 12.21, "film's_density_g/cm³": 6.36}, "site": "cell 6, site 81 (In2GaZn), an O that was chosen at random, apart from its cell's others, but its defect then led to a lower form of the cell, in which it needn't be a typical one", "that_O_in_the_perfect_film": {"its_metals_(and_how_many_O_each_has)": "Ga at 1.92 Å (4 O), Zn at 1.94 Å (4 O), In at 2.35 Å (5 O), In at 2.55 Å (5 O)", "Bader_charge_e": -1.3, "electron's_potential_energy_over_the_mean_at_O_eV": -0.56, "atoms_within_3.5_Å_xyz": "O 0.00 0.00 0.00; Ga -1.06 1.52 -0.52; Zn 0.33 0.41 1.87; In -0.85 -2.16 -0.40; In 1.88 0.84 -1.51; O -0.64 1.33 -2.26; O -1.48 0.07 2.63; O -2.83 1.10 -0.33; Ga -0.52 -0.27 -3.14; O 1.27 -0.57 -2.89; O -1.42 -1.67 -2.41; O 0.72 2.37 2.15; O 0.99 -2.98 -1.10; O 1.57 2.76 -1.07; O -0.88 3.22 0.25; O 3.33 -0.34 -0.52; O -0.50 -3.04 1.54; O 1.77 -0.01 2.98"}, "cell's_gap_eV": {"r²SCAN": 1.17, "HSE06": 2.27, "DD-PBE0": 3.05, "HISS": 3.22, "HSE06, relaxed": 2.34}, "calculated_static_permittivity_in_the_correction": 14.9, "charges": [{"charge": "+1", "starting_structures": "27", "hydrogen_is": "H on metal", "hydrogen": [{"nearest_O_Å": 2.697, "its_metals": "Zn at 1.66 Å (3 O), Ga at 1.74 Å (4 O)", "Bader_charge_e": -0.47}], "from_the_chosen_site_Å": 0.58, "film's_change": {"furthest_move": "In by 0.89 Å", "move_over_0.5_Å": "1 In", "bonds_made": "3 In–O"}, "atoms_within_3.5_Å_xyz": "H 0.00 0.00 0.00; Zn 0.31 0.12 1.63; Ga -0.84 1.30 -0.79; O 1.18 2.06 -1.28; O -0.83 0.70 -2.48; O -1.45 -0.41 2.40; O -2.67 0.89 -0.58; In 2.29 0.46 -1.73; O 0.71 1.99 2.00; O -0.75 2.97 0.11; O 1.73 -0.55 2.63; Zn 1.41 2.90 0.39; Ga -0.43 -0.89 -3.26; In -3.09 0.62 1.37; O 1.40 -1.01 -2.97", "H's_wavenumbers_cm⁻¹": [1551, 1004, 655], "formation_energy_eV": {"r²SCAN": 2.97, "HSE06": 2.93, "DD-PBE0": 3.27, "HISS": 3.52, "HSE06, relaxed": 2.97}, "of_which_the_images'_correction_in_r²SCAN_eV": 0.07, "to_add_for_a_free_energy_eV": {"for its H, against 0.05 bar of H₂": {"100 °C": 0.31, "250 °C": 0.44}, "note": "Those two gases can't be in equilibrium together. In H₂, water sets a far lower potential for O, which wasn't calculated."}}, {"charge": "0", "starting_structures": "9, of which 4 gave electrons to the conduction band", "hydrogen_is": "H on metal", "hydrogen": [{"nearest_O_Å": 2.77, "its_metals": "Zn at 1.84 Å (3 O), In at 1.91 Å (4 O)", "Bader_charge_e": -0.42}], "trapped_electrons": {"of_the_highest_filled_level": "Ga with 3 O has 20% (and gains 0.45 e), Zn with 3 O has 12% (and gains 0.25 e)", "closest_of_those_metals": "Ga–Zn at 2.59 Å, against 2.98 in the perfect film"}, "from_the_chosen_site_Å": 0.78, "film's_change": {"furthest_move": "O by 0.73 Å", "move_over_0.5_Å": "2 O and 1 Zn", "bonds_broken": "1 In–O and 1 Zn–O", "bonds_made": "1 In–O and 3 Zn–O"}, "trapped_electrons'_Kohn–Sham_level_eV": {"r²SCAN": 0.01, "HSE06": -0.53, "DD-PBE0": -1.26, "HISS": -1.12, "HSE06, relaxed": -0.56}, "formation_energy_eV": {"r²SCAN": 4.23, "HSE06": 4.15, "DD-PBE0": 4.18, "HISS": 4.57, "HSE06, relaxed": 4.13}}, {"charge": "−1", "starting_structures": "78, of which 41 gave electrons to the conduction band, 4 trapped their charge elsewhere in the film and 5 went to another place or bonding", "hydrogen_is": "H on metal", "hydrogen": [{"nearest_O_Å": 2.714, "its_metals": "In at 1.75 Å (4 O), Zn at 2.10 Å (3 O)", "Bader_charge_e": -0.41}], "trapped_electrons": {"of_the_highest_filled_level": "Ga with 3 O has 18% (and gains 0.72 e), Zn with 3 O has 14% (and gains 0.35 e)", "closest_of_those_metals": "Ga–Zn at 2.41 Å, against 2.98 in the perfect film"}, "from_the_chosen_site_Å": 1.04, "film's_change": {"furthest_move": "O by 0.75 Å", "move_over_0.5_Å": "3 O", "bonds_broken": "1 In–O and 1 Zn–O", "bonds_made": "1 In–O and 3 Zn–O"}, "atoms_within_3.5_Å_xyz": "H 0.00 0.00 0.00; In -0.35 -1.60 -0.61; Zn 0.81 1.38 1.37; Ga -0.27 2.39 -0.53; O -0.95 0.91 2.37; O 0.15 -2.51 1.31; O -0.80 -1.02 -2.73; O 1.58 -2.23 -1.37; O 0.12 2.04 -2.33; O -2.14 2.19 -0.61; O 2.14 0.59 2.44; O -2.42 -2.10 -0.83; Zn -1.88 -0.90 2.63; Ga 0.06 0.44 -3.33", "H's_wavenumbers_cm⁻¹": [1682, 576, 395], "trapped_electrons'_Kohn–Sham_level_eV": {"r²SCAN": 0.17, "HSE06": -0.35, "DD-PBE0": -1.06, "HISS": -0.83, "HSE06, relaxed": -0.46}, "formation_energy_eV": {"r²SCAN": 4.66, "HSE06": 4.34, "DD-PBE0": 4.04, "HISS": 4.42, "HSE06, relaxed": 4.28}, "of_which_the_images'_correction_in_r²SCAN_eV": 0.12, "to_add_for_a_free_energy_eV": {"for its H, against 0.05 bar of H₂": {"100 °C": 0.27}, "note": "Those two gases can't be in equilibrium together. In H₂, water sets a far lower potential for O, which wasn't calculated."}}], "level_(+1/−1)_from_the_conduction_edge_eV": {"r²SCAN": 0.84, "HSE06": 0.71, "DD-PBE0": 0.38, "HISS": 0.45, "HSE06, relaxed": 0.66}, "stable_charge_at_the_conduction_edge,_before_any_hop": {"r²SCAN": "+1", "HSE06": "+1", "DD-PBE0": "+1", "HISS": "+1", "HSE06, relaxed": "+1"}, "those_methods_agree_on_it": true, "notes": ["Adding this defect and undoing it lowered the cell by 0.47 eV in r²SCAN, so the search began again from the lower cell, in which the chosen O may have moved, and all values are counted from that.", "At charge 0, in r²SCAN, HSE06 and relaxed HSE06, the highest filled level lies over the conduction edge or within 0.6 eV of it, so in a larger cell the band may take its electrons.", "At charge 0, the program warns of unconfirmed_state in DD-PBE0 and HISS.", "At charge −1, in r²SCAN, the highest filled level lies over the conduction edge or within 0.3 eV of it, so in a larger cell the band may take its electrons.", "At charge −1, a start whose charge was trapped further off, and so doesn't count as this defect's, lay 0.2 eV lower in the search.", "At charge −1, a start in which the vacancy or its H went to another place or bonding lay 0.2 eV lower in the search."], "note_on_the_runs": "A run of rough relaxations has up to four, with the time of all and the steps of the longest.", "run_times": ["rough r²SCAN relaxations of a search, in our DFT code, 118 runs (145 atoms): 55 to 2,030 s each on 4 vCPUs (AMD EPYC, Intel Xeon).", "relaxations with a learned potential, and not DFT, 6 runs (145 atoms): 4 to 7 s each on one shared H100.", "r²SCAN relaxation and single point, in our DFT code, 7 runs (145 atoms): 177 to 976 s each on 8 vCPUs (AMD EPYC, Intel Xeon).", "single points in HSE06, DD-PBE0, HISS, with the search for lower states, in our DFT code, 4 runs (145 atoms): 40 to 153 s each on one H100.", "HSE06 relaxation and single point, in our DFT code, 4 runs (145 atoms): 25 to 52 s each on one H100.", "r²SCAN force constants by finite differences, in our DFT code, 3 runs (145 atoms): 166 to 834 s each on 8 vCPUs (AMD EPYC, Intel Xeon).", "the molecule O₂ in each method, in our DFT code (2 atoms): 82 s on one H200.", "the molecule H₂ in each method, in our DFT code (2 atoms): 61 s on one H200.", "single points in r²SCAN, HSE06, DD-PBE0, HISS, with the search for lower states, in our DFT code (145 atoms): 103 s on one H100.", "single points in HSE06, with the search for lower states, in our DFT code (145 atoms): 43 s on one H100."]}